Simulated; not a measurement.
{"formula": "TmTaO4", "space_group": "P2/c", "property": "electric field gradients and quadrupole couplings", "method": {"name": "r²SCAN", "program": "our DFT code", "known_error": "In our tests on 74 crystals, 83 quadrupole couplings of various elements lay typically 10% from the measured ones, and within 25% four times in five, though small ones can be far off."}, "notes": ["The gradients are for atoms at rest. Vzz is the tensor's principal value of largest size. A coupling is the size of eQVzz/h, for the isotope's tabulated quadrupole moment Q (Stone, IAEA, INDC(NDS)-0833, 2021). A site's number counts its element's sites in the structure's order.", "Spin–orbit coupling is left out, which can move the gradients at and beside Ta. In our tests it moved some heavy elements' by next to nothing, and Bi's in Bi₂Se₃ by over half.", "Any hyperfine field from the 4f moments of Tm is left out.", "The remaining notes are on the crystal's structure and ground state.", "Tm is calculated as trivalent, with its 4f electrons held in the core, so their moment and levels are left out. Its PAW file is pslibrary's, regenerated with an added f projector that was set by agreement with VASP.", "Tm's empty 4f level may really lie below the conduction band, and narrow the gap.", "The gap in r²SCAN is usually too narrow, unless a real 4f level lies inside it.", "The ground state's values with spin–orbit coupling are our DFT code's without it, plus the changes that VASP finds in r²SCAN, since our DFT code can't add it with our PAW files that hold 4f electrons in the core."], "caution": "Some of these results are doubtful; see the notes after them.", "values": {"sites": {"Tm": {"Vzz_1e21_V_per_m2": null}, "Ta": {"Vzz_1e21_V_per_m2": -30.6, "asymmetry": 0.18, "isotope": "181Ta", "quadrupole_coupling_size_MHz": 2345, "highest_NQR_line_MHz": 501}, "O1": {"Vzz_1e21_V_per_m2": 0.97, "asymmetry": 0.92, "Vzz_axis": "at 65° to its shortest bond (to Ta)", "isotope": "17O", "quadrupole_coupling_size_MHz": 0.601, "highest_NQR_line_MHz": 0.161}, "O2": {"Vzz_1e21_V_per_m2": 1.61, "asymmetry": 0.92, "Vzz_axis": "at 33° to its shortest bond (to Ta)", "isotope": "17O", "quadrupole_coupling_size_MHz": 0.996, "highest_NQR_line_MHz": 0.267}}}, "structure": {"cell": {"a": 5.058, "b": 5.388, "c": 5.244, "beta": 96.21}, "sites": [["Tm", "2e", 0, 0.2339, 0.25], ["Ta", "2f", 0.5, 0.6988, 0.25], ["O", "4g", 0.2485, 0.0793, 0.5942], ["O", "4g", 0.2647, 0.437, 0.9923]], "relaxed_in": "r²SCAN", "starting_structure": "a calculated one from the Materials Project"}, "ground_state": {"method": "r²SCAN", "program": "our DFT code", "energy_above_hull_meV_per_atom": 0, "magnetic_order_without_4f_moments": "none"}, "notes_on_the_results": {"notes": ["In 10²¹ V/m², Vzz comes out as −10.1 (asymmetry 0.30) at Tm. That isn't given as a value, since the 4f electrons are frozen as a round shell, which leaves out their own gradient.", "By Löwdin's projections, O1's p orbital along the axis of Vzz holds 1.64 electrons, and the two across it 1.65 each on average; O2's p orbital along the axis of Vzz holds 1.63 electrons, and the two across it 1.68 each on average. These counts move charge from anions to cations, so they compare only between sites with like neighbours, and to about 0.03 electron. In our tests an imbalance of under 0.2 electron followed the gradient poorly.", "Where the asymmetry is near 1, Vzz's sign and axis say little."]}, "run_times": {"this_property": ["Our DFT code, r²SCAN single point with electric field gradients (12 atoms, 280 k-points): 17 s on 4 vCPUs (AMD EPYC).", "Our DFT code, r²SCAN single point (12 atoms, 280 k-points): 27 s on 4 vCPUs (AMD EPYC).", "Together these used 2.9 vCPU-minutes."]}}